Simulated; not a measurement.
{"formula": "AgBSe2", "space_group": "C2/c", "property": "Seebeck coefficient against doping and temperature", "of": {"carriers": "electrons"}, "method": {"name": "Boltzmann equation at a constant relaxation time, on r²SCAN's bands with spin–orbit coupling and without rVV10", "program": "The DFT code and BoltzTraP2 26.3.1", "known_error": "In our only tests with gaps over 1 eV in r²SCAN, on three oxides and TiCoSb, whose gaps reach 2.2 eV, it fell short of all 14 measured coefficients, typically by a third."}, "notes": ["BoltzTraP2 interpolated the bands from 599 k-points that symmetry leaves distinct, and misses further points near the edges by about 1 meV.", "Each mass is that of one parabolic band with as many electrons and the same conductivity or Seebeck coefficient.", "The values without an axis are for grains of all orientations side by side. In so low a symmetry the axes are the conductivity's principal ones, which are found anew at each doping and temperature.", "While one sign of carrier conducts, the coefficient depends on how the relaxation time changes with energy, and not on its length. The second set of values has scattering in proportion to the density of states, which in doped crystals missed measurements by more, nearly always falling short, and sometimes had the wrong sign.", "The highest power factor is sought among the dopings of 10¹⁷ to 10²¹ per cm³ that give the coefficient the carriers' own sign, and leave the Fermi level within 0.5 eV of the gap.", "Doping only moves the Fermi level in the static crystal's bands, which is crude at 10²¹ per cm³. Phonon drag and polarons are left out, and whether the crystal can be so doped or so heated isn't calculated.", "The remaining notes are on the crystal's structure and ground state.", "r²SCAN+rVV10 puts Cu's and Ag's filled d levels too high, so such a compound's gap is typically 0.6 to 1.1 eV too narrow, and can close."], "caution": "The crystal's structure or ground state is in some doubt; see the notes after the results.", "structure": {"cell": {"a": 8.264, "b": 8.425, "c": 5.49, "beta": 124.55}, "sites": [["Ag", "4e", 0, 0.0447, 0.25], ["B", "4e", 0, 0.492, 0.25], ["Se", "8f", 0.16, 0.3693, 0.6454]], "relaxed_in": "r²SCAN+rVV10", "starting_structure": "a calculated one from the Alexandria database"}, "values": {"net_doping_per_cm3": [1e+18, 1e+19, 1e+20, 1e+21], "seebeck_coefficient_microvolt_per_K": {"300 K": [-558, -361, -176, -60], "600 K": [-658, -460, -267, -109], "900 K": [-713, -518, -322, -145]}, "seebeck_coefficient_with_scattering_by_density_of_states_microvolt_per_K": {"300 K": [-497, -301, -123, -34], "600 K": [-592, -395, -204, -67], "900 K": [-648, -454, -261, -99]}, "seebeck_coefficient_by_axis_microvolt_per_K": {"best conducting": {"300 K": [-555, -358, -173, -59], "600 K": [-655, -457, -265, -106], "900 K": [-710, -514, -318, -139]}, "second": {"300 K": [-557, -360, -174, -67], "600 K": [-650, -452, -258, -119], "900 K": [-705, -511, -316, -155]}, "third": {"300 K": [-563, -366, -184, -53], "600 K": [-671, -473, -280, -105], "900 K": [-728, -531, -335, -145]}}, "conductivity_over_relaxation_time_1e18_per_ohm_m_s": {"300 K": [0.044, 0.44, 4.3, 32], "600 K": [0.038, 0.38, 3.7, 32], "900 K": [0.034, 0.34, 3.4, 30]}, "conductivity_over_relaxation_time_by_axis_1e18_per_ohm_m_s": {"best conducting": {"300 K": [0.059, 0.59, 5.6, 44], "600 K": [0.05, 0.5, 4.8, 42], "900 K": [0.044, 0.44, 4.3, 39]}, "second": {"300 K": [0.043, 0.43, 4.1, 27], "600 K": [0.036, 0.36, 3.5, 27], "900 K": [0.031, 0.31, 3.0, 26]}, "third": {"300 K": [0.031, 0.31, 3.0, 27], "600 K": [0.029, 0.29, 2.9, 26], "900 K": [0.028, 0.28, 2.7, 26]}}, "undoped_seebeck_coefficient_microvolt_per_K": {"900 K": 63}, "undoped_seebeck_coefficient_with_scattering_by_density_of_states_microvolt_per_K": {"900 K": 283}, "undoped_seebeck_coefficient_by_axis_microvolt_per_K": {"best conducting": {"900 K": 206}, "second": {"900 K": 64}, "third": {"900 K": -259}}, "undoped_conductivity_over_relaxation_time_1e18_per_ohm_m_s": {"900 K": 0.0026}, "undoped_conductivity_over_relaxation_time_by_axis_1e18_per_ohm_m_s": {"best conducting": {"900 K": 0.0034}, "second": {"900 K": 0.0027}, "third": {"900 K": 0.0015}}, "undoped_carriers_of_each_sign_per_cm3": {"900 K": 3.4e+16}, "fermi_level_above_the_conduction_band_bottom_eV": {"300 K": [-0.1, -0.04, 0.03, 0.18], "600 K": [-0.27, -0.15, -0.02, 0.17], "900 K": [-0.45, -0.27, -0.09, 0.14]}, "conductivity_mass_in_electron_masses": {"300 K": [0.63, 0.64, 0.66, 0.87], "600 K": [0.74, 0.74, 0.76, 0.89], "900 K": [0.82, 0.83, 0.84, 0.93]}, "seebeck_mass_in_electron_masses": {"300 K": [1.6, 1.6, 1.7, 2.0], "600 K": [1.8, 1.8, 1.8, 2.0], "900 K": [1.9, 1.9, 1.9, 1.9]}, "highest_power_factor_over_relaxation_time_1e10_W_per_m_K2_s": {"300 K": 14, "600 K": 39, "900 K": 64}, "doping_at_that_power_factor_per_cm3": {"300 K": 2e+20, "600 K": 7e+20, "900 K": 9e+20}, "seebeck_coefficient_at_that_power_factor_microvolt_per_K": {"300 K": -142, "600 K": -129, "900 K": -151}, "gap_of_these_bands_eV": 1.39}, "ground_state": {"method": "r²SCAN+rVV10", "program": "dft", "energy_above_hull_meV_per_atom": 86, "magnetic_order": "none"}, "notes_on_the_results": {"notes": ["The bands have a gap of 1.39 eV, against a gap of 1.40 eV without spin–orbit coupling.", "Within 0.3 eV of their bottom, the conduction bands have minima at a point near k = (0.28, 1, −0.26) (2 valleys), at a point near k = (0.14, 0, −0.55) (2 valleys) and at Γ (one valley, 0.13 eV higher). Here k is in the reciprocal axes of the conventional cell. Valleys with a barrier of under 15 meV between them count as one.", "The undoped values hang on the gap, and the coefficient above all on the assumption that electrons and holes have the same relaxation time. At 900 K they hold only for a perfect crystal, since a real one's defects can outnumber so few carriers. At 300 and 600 K the gap is too wide for the sums to give them.", "The remaining notes are on the crystal's structure and ground state.", "The crystal's relaxation moved far from the starting structure.", "Another structure of this formula, one built by analogy with a form of CuBSe₂, in space group I-42d, lies 41 meV per atom below the crystal."]}, "run_times": {"this_property": ["r²SCAN single point, 2 runs (8 atoms): 7 s (60 k-points) and 13 s (252 k-points) on 4 vCPUs (AMD EPYC).", "r²SCAN single point with band energies, 3 runs (8 atoms, 60 k-points): from 6 s (bands at 10 k-points) to 18 s (bands at 131 k-points) on 4 vCPUs (AMD EPYC), summing to 35 s.", "r²SCAN+SOC single point with band energies, 3 runs (8 atoms, 60 k-points): from 16 s (bands at 76 k-points) to 58 s (bands at 304 k-points) on 16 vCPUs (Intel Xeon), summing to 1.8 min.", "BoltzTraP2, band interpolation and Boltzmann transport (8 atoms, 6 bands, 599 irreducible k-points): 6 s on 4 vCPUs (AMD EPYC).", "BoltzTraP2, band interpolation and search for valleys (8 atoms, 6 bands, 599 irreducible k-points): 6 s on 4 vCPUs (AMD EPYC).", "Together these used 33 vCPU-minutes."]}}